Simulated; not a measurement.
{"formula": "AlAs", "crystal": "AlAs", "space_group": "F-43m", "property": "how much a point defect lowers the lattice thermal conductivity", "of": {"defect": "Sn on Al's site", "site": "4a (0, 0, 0)", "charge": 1, "unpaired_electrons": 0, "guest's_distance_from_that_site_in_r²SCAN_Å": 0.0, "masses_amu": {"Sn": 118.7, "Al": 27.0}, "1e20_per_cm3_as_percent_of_the_atoms": 0.23}, "series": ["Defects on Al's site in AlAs, at a charge of +1, as scatterers of heat", "Sn on Al's site in AlAs, at each charge, as a scatterer of heat", "Sn on Al's site in different crystals, at a charge of +1, as a scatterer of heat"], "method": {"programs": "VASP 6.6.1 for the forces, phono3py 4.13 for three-phonon scattering and the Boltzmann equation, FourPhonon 1.3 for four-phonon scattering, and our own scripts for the sum over the three lowest branches, isotope scattering (by Tamura's formula), relaxations, force constants and T-matrix", "steps": ["The defect's spin and starting structure were taken from a separate search of ours in VASP, among several structures.", "It was relaxed in r²SCAN in supercells of 64 and 216 sites, and from r²SCAN's structure in HSE06 and in PBEsol in 64, each at that method's own lattice constants, in a uniform background charge. Since one k-point can distort a defect in the small supercell, r²SCAN relaxed it there with 4 symmetric ones, and the force that one alone then leaves was taken out of the other two methods' relaxations. Its distances and stretching constants are given for the large supercell in r²SCAN, and for the small one in the other two.", "In each of those, force constants were calculated for the guest and its first neighbours, and for any far-moved or spin-bearing atoms and their neighbours, by moves of ±0.02 Å, with symmetry used for equivalent atoms. In r²SCAN's small supercell that was done for the nearest 17 atoms, out to about the second neighbours, and every method takes the outer ones' part from there. HSE06 and PBEsol take the change from the small supercell to the large one from r²SCAN. Further out, to about 11 Å, the change in the force constants comes from the defect's strain and the pure crystal's third-order constants.", "Each phonon's rate of scattering is the T-matrix's, which holds to all orders for one defect in an endless crystal (after Mingo and others, 2010). It's averaged over the defect's orientations, multiplied by the concentration, and added to the phonon's other rates. A rate that is given for a frequency is a weighted mean over the phonons within about 12% of it, each scaled to it as the fourth power (or within about 20% and as the square, for the pure crystal's). So near a sharp resonance it can be far from the rate at that very frequency. Mass and bonds interfere, so their separate parts don't add up to the whole. A resonance here is a frequency at which one scattering channel's phase shift rises through an odd multiple of π/2, where that channel scatters as strongly as it can. It may be sharp or very broad, and is counted only if the shift goes on by at least 0.1π before it falls back. The shifts are found with the crystal's spectrum smoothed over about 0.2% of its highest frequency, so a resonance that needs a sharper feature of that spectrum, such as a flat band's edge, isn't counted. In 200 tests on coarser grids of frequencies and wavevectors, 96% gave the same result within 3%. In the others the lowest resonance moved by up to 60%, or was found on only one grid.", "The pure crystal was relaxed in each method, at 0 K and with no thermal expansion. HSE06's was relaxed in r²SCAN with the hybrid's change in the forces and stress added, as found in a supercell of 64 atoms.", "Its harmonic force constants come from moving each atom by ±0.02 Å, in r²SCAN in a supercell of 216 atoms. HSE06's and PBEsol's are those, plus the method's own difference from r²SCAN in 64 atoms. Each supercell has one k-point, away from Γ, and a cutoff of 420 eV. The dipoles' long-range part has VASP's Born charges in PBEsol, and the electronic permittivity in r²SCAN from our DFT code. It's multiplied by 0.99 in HSE06 and 0.89 in PBEsol, as fitted to their distant force constants.", "Its third- and fourth-order constants were fitted to the forces in small, randomly shaken supercells, in r²SCAN and in PBEsol. HSE06 has no fit of its own. It takes r²SCAN's, with the third order multiplied by 1.01, the ratio of the two methods' cubic forces in one shaken supercell.", "The conductivity is the lattice's alone, with three-phonon, four-phonon and natural isotope scattering, and is a mean over directions unless one is named. Relaxation times were summed over a mesh of 29,791 wavevectors, except in the three lowest branches, which our own script summed over 6,000 distinct ones that crowd towards Γ. There the three- and four-phonon rates are interpolated, with the three-phonon ones near Γ calculated on meshes two and four times as fine. For longer waves than were calculated, both are taken to fall as the square of the frequency. What the full solution of the Boltzmann equation adds to the relaxation times' result was taken from a mesh of 9,261 wavevectors, and the tunnelling between branches was added."], "known_error": "This method missed our pass mark against measurements at 300 K. For 11 impurities that give few free carriers, r²SCAN's added thermal resistivity is typically off by a factor of 1.6, either way, where the mark was 1.5. The worst three are off by 2.5 to 3, and the conductivity itself typically by 22%. Of 21 pairs of their samples that differ clearly, 15 are in the right order. A twelfth impurity gave no result. It's much worse for dopants that give free carriers. For five in Si, 3C-SiC and GaN, the measured added resistivity is typically four times r²SCAN's, and can be far more, probably because the carriers' own scattering is left out. So these values aren't those of a crystal with that many free carriers. The change in the force constants is cut off beyond the nearest atoms, in every method alike. Against r²SCAN's own forces for a frozen sound wave, on ten dopants, that put the bonds' part of the scattering off by about 10% in the middle of the acoustic band, and by a typical factor of 1.5 (2.7 at worst) at the lowest frequencies tested, either way. Against published calculations of 12 defects, r²SCAN's added resistivity is within 40% for nine. For three shallow dopants it's about two to four times smaller than theirs, which we haven't explained."}, "results": {"r²SCAN": {"mean_conductivity_at_300_K_without_free_carriers_W_per_m_K": {"pure": 99.9, "1e17 per cm³": 99.6, "1e18 per cm³": 96.4, "1e19 per cm³": 77.8, "1e20 per cm³": 39.0, "1e21 per cm³": 14.1}, "defects_per_cm3_that_lower_it_by": {"a tenth": 3.3e+18, "half": 5.2e+19}, "with_1e20_defects_per_cm3": {"fall_at_300_K_percent": 61, "added_thermal_resistivity_at_300_K_m_K_per_kW": 16, "conductivity_at_300_K_with_part_of_the_scattering_W_per_m_K": {"the change of mass alone": 41.5, "the change of the bonds alone": 80.9}, "other_conductivities_W_per_m_K": {"at 200 K": {"pure": 173, "with_defects": 53.3}, "at 400 K": {"pure": 68.4, "with_defects": 31.3}, "at 600 K": {"pure": 39.9, "with_defects": 22.4}, "with boundaries that limit free paths to 20 nm, at 300 K": {"pure": 9.52, "with_defects": 7.43}, "with boundaries that limit free paths to 100 nm, at 300 K": {"pure": 27.6, "with_defects": 15.8}, "with boundaries that limit free paths to 1000 nm, at 300 K": {"pure": 68.7, "with_defects": 27.2}}, "below_which_half_of_the_heat_is_carried_by_relaxation_times_at_300_K": {"frequency_THz": {"pure": 2.5}, "free_path_nm": {"pure": 350}}, "mean_scattering_rates_of_phonons_at_300_K_per_ns": {"0.5 THz": {"by_the_defects": 0.026, "by_their_mass_alone": 0.025, "by_their_bonds_alone": 0.0009, "in_the_pure_crystal": 1.0}, "1 THz": {"by_the_defects": 0.61, "by_their_mass_alone": 0.53, "by_their_bonds_alone": 0.026, "in_the_pure_crystal": 3.3}, "1.5 THz": {"by_the_defects": 6.5, "by_their_mass_alone": 5.0, "by_their_bonds_alone": 0.19, "in_the_pure_crystal": 4.8}, "2 THz": {"by_the_defects": 81, "by_their_mass_alone": 50, "by_their_bonds_alone": 0.93, "in_the_pure_crystal": 7.1}, "3 THz": {"by_the_defects": 54, "by_their_mass_alone": 45, "by_their_bonds_alone": 17, "in_the_pure_crystal": 18}, "4 THz": {"by_the_defects": 34, "by_their_mass_alone": 30, "by_their_bonds_alone": 7.1, "in_the_pure_crystal": 54}}}, "lowest_resonance": "none up to 4.5 THz, below which over 90% of the pure crystal's heat is carried", "the_guest's_neighbours": [{"to": "4 As", "distance_Å": 2.6, "stretching_constant_eV_per_Å2": 6.5}], "Al's_neighbours_in_the_pure_crystal": [{"to": "4 As", "distance_Å": 2.46, "stretching_constant_eV_per_Å2": 5.8}], "principal_stiffnesses_against_moving_that_atom_alone_eV_per_Å2": {"Sn": [11.3, 11.3, 11.3], "Al in the pure crystal": [10.1, 10.1, 10.1]}}, "HSE06": {"mean_conductivity_at_300_K_without_free_carriers_W_per_m_K": {"pure": 99.6, "1e17 per cm³": 99.2, "1e18 per cm³": 96.2, "1e19 per cm³": 78.1, "1e20 per cm³": 39.4, "1e21 per cm³": 14.0}, "defects_per_cm3_that_lower_it_by": {"a tenth": 3.5e+18, "half": 5.4e+19}, "with_1e20_defects_per_cm3": {"fall_at_300_K_percent": 60, "added_thermal_resistivity_at_300_K_m_K_per_kW": 15, "conductivity_at_300_K_with_part_of_the_scattering_W_per_m_K": {"the change of mass alone": 41.6, "the change of the bonds alone": 83.3}, "other_conductivities_W_per_m_K": {"at 200 K": {"pure": 173, "with_defects": 53.8}, "at 400 K": {"pure": 68.3, "with_defects": 31.6}, "at 600 K": {"pure": 40.2, "with_defects": 22.7}, "with boundaries that limit free paths to 20 nm, at 300 K": {"pure": 9.58, "with_defects": 7.51}, "with boundaries that limit free paths to 100 nm, at 300 K": {"pure": 27.6, "with_defects": 16.0}, "with boundaries that limit free paths to 1000 nm, at 300 K": {"pure": 68.2, "with_defects": 27.6}}, "below_which_half_of_the_heat_is_carried_by_relaxation_times_at_300_K": {"frequency_THz": {"pure": 2.5}, "free_path_nm": {"pure": 360}}, "mean_scattering_rates_of_phonons_at_300_K_per_ns": {"0.5 THz": {"by_the_defects": 0.026, "by_their_mass_alone": 0.025, "by_their_bonds_alone": 0.0007, "in_the_pure_crystal": 1.1}, "1 THz": {"by_the_defects": 0.6, "by_their_mass_alone": 0.54, "by_their_bonds_alone": 0.022, "in_the_pure_crystal": 3.3}, "1.5 THz": {"by_the_defects": 6.3, "by_their_mass_alone": 5.2, "by_their_bonds_alone": 0.16, "in_the_pure_crystal": 4.5}, "2 THz": {"by_the_defects": 76, "by_their_mass_alone": 53, "by_their_bonds_alone": 0.78, "in_the_pure_crystal": 7.2}, "3 THz": {"by_the_defects": 52, "by_their_mass_alone": 43, "by_their_bonds_alone": 15, "in_the_pure_crystal": 19}, "4 THz": {"by_the_defects": 33, "by_their_mass_alone": 30, "by_their_bonds_alone": 6.0, "in_the_pure_crystal": 46}}}, "lowest_resonance": "none up to 4.5 THz, below which over 90% of the pure crystal's heat is carried", "the_guest's_neighbours": [{"to": "4 As", "distance_Å": 2.59, "stretching_constant_eV_per_Å2": 6.9}], "Al's_neighbours_in_the_pure_crystal": [{"to": "4 As", "distance_Å": 2.46, "stretching_constant_eV_per_Å2": 5.9}], "principal_stiffnesses_against_moving_that_atom_alone_eV_per_Å2": {"Sn": [11.7, 11.7, 11.7], "Al in the pure crystal": [10.2, 10.2, 10.2]}}, "PBEsol": {"mean_conductivity_at_300_K_without_free_carriers_W_per_m_K": {"pure": 70.6, "1e17 per cm³": 70.5, "1e18 per cm³": 68.9, "1e19 per cm³": 58.6, "1e20 per cm³": 32.9, "1e21 per cm³": 12.5}, "defects_per_cm3_that_lower_it_by": {"a tenth": 4.8e+18, "half": 8.1e+19}, "with_1e20_defects_per_cm3": {"fall_at_300_K_percent": 53, "added_thermal_resistivity_at_300_K_m_K_per_kW": 16, "conductivity_at_300_K_with_part_of_the_scattering_W_per_m_K": {"the change of mass alone": 35.2, "the change of the bonds alone": 61.8}, "other_conductivities_W_per_m_K": {"at 200 K": {"pure": 122, "with_defects": 45.6}, "at 400 K": {"pure": 48.3, "with_defects": 25.9}, "at 600 K": {"pure": 28.2, "with_defects": 18.0}, "with boundaries that limit free paths to 20 nm, at 300 K": {"pure": 8.2, "with_defects": 6.53}, "with boundaries that limit free paths to 100 nm, at 300 K": {"pure": 21.5, "with_defects": 13.4}, "with boundaries that limit free paths to 1000 nm, at 300 K": {"pure": 47.8, "with_defects": 22.8}}, "below_which_half_of_the_heat_is_carried_by_relaxation_times_at_300_K": {"frequency_THz": {"pure": 2.1}, "free_path_nm": {"pure": 310}}, "mean_scattering_rates_of_phonons_at_300_K_per_ns": {"0.5 THz": {"by_the_defects": 0.034, "by_their_mass_alone": 0.032, "by_their_bonds_alone": 0.0012, "in_the_pure_crystal": 1.4}, "1 THz": {"by_the_defects": 0.86, "by_their_mass_alone": 0.75, "by_their_bonds_alone": 0.038, "in_the_pure_crystal": 3.4}, "1.5 THz": {"by_the_defects": 12, "by_their_mass_alone": 9.2, "by_their_bonds_alone": 0.29, "in_the_pure_crystal": 5.1}, "2 THz": {"by_the_defects": 100, "by_their_mass_alone": 79, "by_their_bonds_alone": 2.2, "in_the_pure_crystal": 14}, "3 THz": {"by_the_defects": 39, "by_their_mass_alone": 27, "by_their_bonds_alone": 16, "in_the_pure_crystal": 35}, "4 THz": {"by_the_defects": 27, "by_their_mass_alone": 24, "by_their_bonds_alone": 7.1, "in_the_pure_crystal": 43}}}, "lowest_resonance": "none up to 4.4 THz, below which over 90% of the pure crystal's heat is carried", "the_guest's_neighbours": [{"to": "4 As", "distance_Å": 2.6, "stretching_constant_eV_per_Å2": 6.4}], "Al's_neighbours_in_the_pure_crystal": [{"to": "4 As", "distance_Å": 2.46, "stretching_constant_eV_per_Å2": 5.8}], "principal_stiffnesses_against_moving_that_atom_alone_eV_per_Å2": {"Sn": [10.6, 10.6, 10.6], "Al in the pure crystal": [9.6, 9.6, 9.6]}}}, "agreement": "At 300 K, 1e20 of these defects per cm³ lower the mean conductivity by 61% in r²SCAN, 60% in HSE06 and 53% in PBEsol. So the methods agree closely on the added resistivity, whose largest value is 1.06 times the smallest. Beside that of the Al that it replaces, the guest's mean stiffness is 12% higher in r²SCAN, 15% higher in HSE06 and 11% higher in PBEsol. In every method the change of mass alone scatters more than that of the bonds. None of them has a resonance in the range that was searched.", "structure": {"host": {"cell_in_Å": {"r²SCAN": {"a": 5.677}, "HSE06": {"a": 5.676}, "PBEsol": {"a": 5.682}}, "sites_in_r²SCAN": [["Al", "4a", 0.0, 0.0, 0.0], ["As", "4c", 0.25, 0.25, 0.25]], "starting_structure": "a measured one from the Crystallography Open Database"}, "the_guest's_place_in_r²SCAN_as_fractions_of_the_cell": [0.0, 0.0, 0.0], "nearby_atoms_in_r²SCAN_in_Å_from_the_guest_with_x_along_a_and_y_in_the_plane_of_a_and_b": [["Sn", 0.0, 0.0, 0.0], ["As", 1.51, 1.51, 1.5], ["As", -1.5, -1.5, 1.5], ["As", -1.5, 1.51, -1.51], ["As", 1.51, -1.5, -1.51], ["Al", 2.88, 2.88, -0.03], ["Al", -2.88, -2.88, -0.03], ["Al", -2.88, -0.02, -2.88], ["Al", 0.03, 2.88, -2.88], ["Al", 2.88, -0.02, 2.88], ["Al", 0.03, -2.88, 2.88], ["Al", 2.88, -2.88, 0.02], ["Al", -0.02, -2.88, -2.88], ["Al", 2.88, 0.03, -2.88], ["Al", -2.88, 2.88, 0.02], ["Al", -2.88, 0.03, 2.88], ["Al", -0.02, 2.88, 2.88]]}, "notes": {"on all the methods": ["These values are for this defect alone, spread at random, with no clusters or precipitates. The higher concentrations may be far more than the crystal can dissolve.", "A charged defect comes with free carriers or with other defects that balance its charge, and their own scattering is left out, as is any heat that carriers conduct. For a shallow dopant, the free carriers can scatter more than the dopant does.", "The charge's pull on the ions is included only within the supercell. In 16 tests in r²SCAN, carrying it on to 11 Å by Coulomb's law typically raised the added resistivity by about 10% (from −4 to +21%), so it's probably a little low here, unless other charges screen that pull. The rates at the lowest frequencies typically rose by half, and at most nearly threefold, while some others fell. In 56 more tests it moved the lowest resonance by over 10% in about a tenth, and at most by a factor of two.", "Spin–orbit coupling is left out.", "In r²SCAN, the added resistivity at 1e20 per cm³ changes by 0.96% without the finest mesh of wavevectors, by relaxation times, and by 3.9% if the second neighbours' own force constants come from the strain alone.", "The pure crystal's own force constants and scattering rates were calculated once beforehand, in 100 core-hours, which the runs below leave out.", "VASP prints its BRMIX warning once in a charged cell's first, rough run, since that starts from neutral atoms' density. That one is harmless."]}, "run_times": ["r²SCAN relaxation in VASP, 2 runs (64 to 216 atoms): 378 to 843 s each on 32 vCPUs (AMD EPYC, Intel Xeon).", "r²SCAN relaxation in VASP (64 atoms): 65 s on 16 vCPUs (AMD EPYC).", "r²SCAN force constants in VASP (64 atoms): 748 s on 16 vCPUs (AMD EPYC).", "the change in the force constants, and the supercell's stability, 4 runs: 1 to 2 s each on 4 vCPUs (AMD EPYC, Intel Xeon).", "r²SCAN force constants in VASP, 2 runs (216 atoms): 1,189 to 1,324 s each on 32 vCPUs (Intel Xeon).", "the T-matrix, and the Boltzmann equation in phono3py, 3 runs: 272 to 359 s each on 16 vCPUs (AMD EPYC, Intel Xeon).", "the scattering's phase shifts, for any resonances, 3 runs: 82 to 97 s each on 16 vCPUs (Intel Xeon).", "HSE06 relaxation in VASP (64 atoms): 340 s on 16 vCPUs (AMD EPYC).", "HSE06 force constants in VASP (64 atoms): 1,104 s on 16 vCPUs (AMD EPYC).", "PBEsol relaxation in VASP (64 atoms): 53 s on 16 vCPUs (AMD EPYC).", "PBEsol force constants in VASP (64 atoms): 161 s on 16 vCPUs (Intel Xeon)."]}